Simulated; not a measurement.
{"title": "Selective deposition: H₂ [hydrogen] on what Mo(cht)(CO)₃ [tricarbonyl(cycloheptatriene)molybdenum] leaves on amorphous WO₃ with 4.1 OH per nm² (a model of tungsten's native oxide)", "notation": "A star marks what is bound to the surface. ·H marks a molecule or ligand that has taken up a hydrogen. cht is cycloheptatriene and CO is carbonyl. ·H₂ marks one that has taken up two. Where an atom is called the face's, it may be the fragment's.", "series": [{"series": "Selective deposition: H₂ [hydrogen] on what Mo(cht)(CO)₃ [tricarbonyl(cycloheptatriene)molybdenum] leaves on each surface", "what_changes": "the surface"}, {"series": "Selective deposition: H₂ [hydrogen] on what each precursor leaves on amorphous WO₃ with 4.1 OH per nm² (a model of tungsten's native oxide)", "what_changes": "the precursor"}, {"series": "Selective deposition: each co-reactant on what Mo(cht)(CO)₃ [tricarbonyl(cycloheptatriene)molybdenum] leaves on amorphous WO₃ with 4.1 OH per nm² (a model of tungsten's native oxide)", "what_changes": "the co-reactant"}], "method": {"slab": "The slab is a free film of fixed area, which a learned potential quenched from the melt, gave three split water molecules on top, and annealed. r²SCAN+rVV10 then relaxed it, and found no lower form in three anneals of 2 ps from 700 K. Its lower part is held, and its back is bare. It carries the product of the fastest first reaction that was found, O–H* + Mo(cht)(CO)₃ → O–Mo(CO)₃(cht·H)*. For this record DFT relaxed all but the 41 held atoms of the slab's 127 (MoW₂₄C₁₀H₁₄O₇₈), in a periodic cell of 13.00 by 13.00 Å at 120° (1.46 nm²) that is 30 Å high.", "dft": "Plane-wave PAW DFT, with a cutoff of 540 eV (around which the plane waves fade out), the Γ point alone, Gaussian smearing of 0.01 eV and a dipole correction. Each gas is one molecule in a box, at the same cutoff. Structures were converged on r²SCAN+rVV10's own forces, to 0.03 eV/Å unless a doubt says otherwise, by our optimiser, in which a learned potential only chooses the next point. Each energy is then a single point with a search for lower electronic states, magnetic ones included. The values in HSE06-D3(BJ), optB88-vdW, rev-vdW-DF2 and ωB97M-V are such single points on r²SCAN+rVV10's structures, and not those methods' own minima or saddles. ωB97M-V was run only where r²SCAN+rVV10 gives the slab a gap of over 1.2 eV in all the states concerned.", "search_for_poses": "The bound state is the lowest unreacted one that the searches for reactions met, so only places near the reacting sites were tried.", "search_for_reactions": "The sorts of reaction were chosen by rule, from the molecule's groups and the face's sites. Each was searched with the potential PET-MAD (PET-MAD-S 1.6, learned from r²SCAN without spin), with D3(BJ) added, from many docked starts at a few sites of each kind, by climbing from half-made bonds and by driving them. A second search with a learned potential proposed further paths. DFT followed the likeliest paths of the likeliest sorts, going by their tops and by how firmly their products are held. A product is its own path's, where one was joined, and a lower one may lie at another site. A saddle has a negative curvature in DFT, and was followed down on both sides. No barrier was searched for between the gas, the bound state and a path's own start. A lower path, or another reaction altogether, may exist.", "warnings": "The optimiser's points go through the program's interface for dynamics, which can warn of a trajectory's energy whenever the search jumps to an unrelated structure. A real change of electronic state at a given structure shows against its single point, and is then listed as a doubt.", "states": "All of these are r²SCAN+rVV10's, unless a key names another method. An atom's number is its place in the cell, and a bonded neighbour is any atom within about 1.3 times the sum of the covalent radii, which at a saddle can be a mere contact. Energies count from the surface before the step, with any arriving gas far away. An imaginary wavenumber is from DFT's curvature along a direction that the optimiser's model gave, so its size is a lower limit. A slab's gap and edges are those of the whole thin slab at its k-points, surface states and underside included, so they aren't the material's own. Where a molecule has no bound empty level, its LUMO is a state of its box. The dipole is the whole cell's, and is positive where its positive end is on top. Lists of vibrations hold the other atoms still, and so can give a smaller imaginary one. Positions are those of the molecule and the atoms that hold it, with the vacuum along +z."}, "known_errors": ["This method's transition states missed our check against measurements: r²SCAN+rVV10 put 18 of 19, mostly of small molecules on silicon and metals, lower against the gas than experiments do, and was off by 0.38 eV on average (76% of their mean size, or 3.7 decades in a rate at 250 °C), and rev-vdW-DF2 by 0.30 eV (59%). A second check judged r²SCAN+rVV10's mean errors by pass marks that we fixed beforehand. Its measurements are mostly of small molecules, and its desorptions mostly of weakly bound ones, near 200 K. The 55 free-energy barriers to desorption from metals were 22% off, mostly too high, which passes, but is no better than guessing one value for all (rev-vdW-DF2 was 30% off, mostly too low, and misses). Without Au and Ag r²SCAN+rVV10's error is 32%, which would miss. The 31 on bare oxides and graphite were 18% off, which passes (rev-vdW-DF2 was 29% off, and misses). The 20 prefactors of desorption were 1.5 decades off, mostly too high, which only just passes, but is no better than guessing one value for all. The 16 free-energy barriers to a first reaction on metals were 26% off, mostly too low, which misses (rev-vdW-DF2 was 26% off, mostly too low, and misses). The 14 free-energy barriers to a layer's decomposition on metals were 51% off, mostly too high, which misses, and is no better than guessing one value for all (rev-vdW-DF2 was 50% off, and misses). The worst was four times too high, in a perfect layer that left its fragments no free site, and 3 more layers gave no value. The 10 chances that a precursor reacts at a collision were 4.2 decades off, too high in 8, which misses, and is no better than guessing one value for all (rev-vdW-DF2 was 4.0 decades off, too high in 8, and misses). About half of those references are our estimates from the dose that saturates a face, whereas the calculation is for its best site. The 12 chances that H₂ or CH₄ reacts at a collision with a metal were 1.6 decades off, too high in 12, which passes (rev-vdW-DF2 was 1.0 decades off, too high in 10, and passes). The 43 full layers' densities were 27% off, which misses. On metals the outcome was right for 42 of 43 molecules that react on heating, and 18 of 27 that leave whole, which misses. Another 5 of its slowest cases hadn't ended. No rate was checked for a precursor of Mo, Ru or Hf, on a native oxide, or for any precursor on a layer.", "In r²SCAN+rVV10, 39 bound states moved by 0.02 eV on average (1% of the binding), and by 0.2 eV at most. The tops of 34 fastest reactions moved by 0.11 eV (11% of the barrier): four were lower by 0.1 to 0.5 eV, and three were higher, the worst by 0.8 and 1.2 eV. Once a slower reaction's top fell by 0.5 eV, which made it the fastest. Both searches share their potentials and their rules for sites, so they can miss the same path.", "Outside the rates, energies are electronic ones, extrapolated to no smearing, with no zero-point, thermal or entropy terms and no spin–orbit coupling. They hold for this slab and coverage, and the slab's size wasn't varied for this case.", "The face is one ideal slab, without steps, defects or impurities other than any that its description names, and it carries one such molecule in each cell.", "These are calculated steps on ideal slabs, and no forecast of whether or where a film grows, even where the methods agree. A rule that we built on such steps called 22 of 50 published cases of selective deposition rightly (44%), where always saying “no selectivity” gets 25."], "doubts": ["This is one patch of 1.5 nm² of one glass, whose sites differ from each other and from other patches'. All of its W is W(VI), where a real native oxide has lower oxides and the metal beneath it, which can take or give electrons.", "The fragment is taken as given. By r²SCAN+rVV10 at 250 °C and 10 Pa it forms at 10^-1.9 s⁻¹ for each site, and falls back at 10^0.8 s⁻¹. That first reaction has doubts of its own.", "Some of these results are doubtful; see the notes after them."], "binding": {"value": {"quantity": "adsorption energy, which is negative where it binds. With its sign turned it's the barrier to desorption, if none lies in the way of adsorption", "eV": {"r²SCAN+rVV10": -0.06, "HSE06-D3(BJ)": -0.08, "optB88-vdW": -0.09, "rev-vdW-DF2": -0.06}, "agreement": "The slab's 4 methods with dispersion agree on the sign, and span 0.03 eV, about a value near zero."}, "held_by": "no bond or hydrogen bond, going by distances", "shortest_distances_Å": {"its H to the face's O": 2.86}, "states": {"the surface alone": {"bonded_neighbours_Å": {"O100": "H101 0.99, W45 1.86", "H101": "O100 0.99"}, "bader_charges_e": {"O100": -1.14, "H101": 0.65}, "gap_eV": {"r²SCAN+rVV10": 1.74, "HSE06-D3(BJ)": 2.41}, "band_edges_from_the_vacuum_eV": {"r²SCAN+rVV10": {"highest_filled": -5.86, "lowest_empty": -4.12}, "HSE06-D3(BJ)": {"highest_filled": -6.3, "lowest_empty": -3.89}}, "dipole_e_Å": 1.36}, "the free molecule": {"bonded_neighbours_Å": {"H128": "H129 0.74", "H129": "H128 0.74"}, "bader_charges_e": {"H128": 0.0, "H129": 0.0}, "homo_lumo_gap_eV": {"r²SCAN+rVV10": 10.91, "HSE06-D3(BJ)": 11.49}}, "the bound molecule": {"bonded_neighbours_Å": {"O100": "H101 0.99, W45 1.86", "H101": "O100 0.99", "H128": "H129 0.74", "H129": "H128 0.74"}, "bader_charges_e": {"O100": -1.14, "H101": 0.65, "H128": -0.02, "H129": 0.02, "sum over the atoms from the gas": 0.0}, "gap_eV": {"r²SCAN+rVV10": 1.73, "HSE06-D3(BJ)": 2.39}, "dipole_e_Å": 1.35}}, "vibrations": {"method": "r²SCAN+rVV10, harmonic, with imaginary wavenumbers written as negative", "moving_atoms": "H2", "zero_point_energy_less_the_reactants_eV": 0.03, "wavenumbers_per_cm": [4396, 189, 158, 105, 72, 34]}, "positions_Å": "W45 6.09 5.47 15.44; O100 7.16 4.49 16.60; H101 7.21 3.50 16.61; H128 5.83 2.90 19.19; H129 5.55 3.38 18.69"}, "notes_on_the_binding": ["HSE06-D3(BJ)'s values are less sure, since the program warned of the surface alone and the bound molecule (dispersion reference change)."], "reactions": [{"sort": "displacement of the fragment's CO", "equation": "Mo(CO)₃(cht·H)* + H₂ → Mo(CO)₂(cht·H)(H₂)* + CO", "outcome": "DFT joined no sound path from the reactants to the product, and first gave a top 0.44 eV higher in r²SCAN+rVV10. Another proposed top converged to a saddle, which wasn't followed down, and is given as an approximate top. The products were searched for apart.", "doubts": ["Some of these results are doubtful; see the notes after them."], "values": [{"quantity": "barrier, from the bound molecule to the approximate top", "eV": {"r²SCAN+rVV10": 1.05, "HSE06-D3(BJ)": 0.99, "optB88-vdW": 1.04, "rev-vdW-DF2": 1.05}, "agreement": "The slab's 4 methods with dispersion span 0.06 eV, or 6% of r²SCAN+rVV10's value."}, {"quantity": "energy of the approximate top, from the reactants apart", "eV": {"r²SCAN+rVV10": 0.99, "HSE06-D3(BJ)": 0.91, "optB88-vdW": 0.95, "rev-vdW-DF2": 0.99}, "agreement": "The slab's 4 methods with dispersion agree on the sign, and span 0.08 eV, or 8% of r²SCAN+rVV10's value."}, {"quantity": "reaction energy with the by-product in the gas, from the reactants apart", "eV": {"r²SCAN+rVV10": 1.01, "HSE06-D3(BJ)": 0.85, "optB88-vdW": 1.06, "rev-vdW-DF2": 1.01, "ωB97M-V": 0.66}, "agreement": "The slab's 5 methods with dispersion agree on the sign, and span 0.40 eV, or 40% of r²SCAN+rVV10's value."}], "notes": ["HSE06-D3(BJ)'s values are less sure, since the program warned of the surface before the step, the surface after the step and the approximate top (dispersion reference change)."], "states": [{"state": "the approximate top", "lengths_Å": {"Mo106–H129": 4.64, "Mo106–C126": 3.28, "Mo106–H128": 5.04, "H128–H129": 0.74}, "bonded_neighbours_Å": {"Mo106": "C122 1.93, C124 1.96, C112 2.26, C111 2.31, C110 2.31, C109 2.40, C108 2.46, O56 2.06", "C126": "O127 1.13", "H128": "H129 0.74", "H129": "H128 0.74"}, "bader_charges_e": {"Mo106": 1.56, "C126": 1.18, "H128": -0.01, "H129": 0.01}, "gap_eV": {"r²SCAN+rVV10": 1.03, "HSE06-D3(BJ)": 1.72}, "dipole_e_Å": 1.16}, {"state": "the surface after the step", "is": "a minimum", "lengths_Å": {"Mo106–H129": 1.91, "Mo106–H128": 1.9, "H128–H129": 0.82}, "bonded_neighbours_Å": {"Mo106": "H128 1.90, H129 1.91, C122 1.96, C124 1.98, C110 2.30, C111 2.30, C112 2.35, C109 2.37, C108 2.48, O56 2.16", "H128": "H129 0.82, Mo106 1.90", "H129": "H128 0.82, Mo106 1.91"}, "bader_charges_e": {"Mo106": 1.5, "H128": -0.06, "H129": 0.05}, "gap_eV": {"r²SCAN+rVV10": 1.52, "HSE06-D3(BJ)": 2.24}, "band_edges_from_the_vacuum_eV": {"r²SCAN+rVV10": {"highest_filled": -5.8, "lowest_empty": -4.27}, "HSE06-D3(BJ)": {"highest_filled": -6.28, "lowest_empty": -4.04}}, "dipole_e_Å": 1.24}], "vibrations_at_its_top": {"method": "r²SCAN+rVV10, harmonic, with imaginary wavenumbers written as negative", "moving_atoms": "CH3MoO", "zero_point_energy_less_the_reactants_eV": -0.02, "wavenumbers_per_cm": [4408, 3021, 2170, 1290, 870, 343, 290, 260, 212, 184, 150, 144, 120, 119, 67, 58, 51, -13]}, "positions_Å": {"the approximate top": "Mo106 10.10 3.96 18.63; C126 13.24 3.21 18.02; O127 14.03 2.71 18.65; H128 13.93 3.78 21.90; H129 13.60 3.20 21.58", "the surface after the step": "Mo106 10.67 3.93 18.69; H128 12.26 3.48 17.75; H129 11.93 2.74 17.89"}, "notes_on_the_results": {"doubts": ["Its saddle is DFT's version of a proposed path's top, and wasn't joined to the reactants and the product, so a higher one may lie on the way."]}}, {"sort": "transfer of its hydrogen to the fragment's cht·H", "equation": "Mo(CO)₃(cht·H)* + H₂ → MoH(CO)₃* + cht·H₂", "reacting_bonds": {"where_the_path's_search_began": "with its hydrogen going to a CH bonded to two C and one Mo", "bonds_to_form": ["H129–C112", "Mo106–H128"], "bonds_to_break": ["H128–H129"], "bonds_free_to_break_or_stay": ["Mo106–C112"]}, "outcome": "One saddle was found on the path. The product has a lower form, which a learned potential found and DFT relaxed, and the way to it wasn't calculated.", "doubts": ["Some of these results are doubtful; see the notes after them."], "values": [{"quantity": "barrier, from the bound molecule to the highest saddle", "eV": {"r²SCAN+rVV10": 1.13, "HSE06-D3(BJ)": 1.23, "optB88-vdW": 1.21, "rev-vdW-DF2": 1.2}, "agreement": "The slab's 4 methods with dispersion span 0.10 eV, or 9% of r²SCAN+rVV10's value."}, {"quantity": "energy of the highest saddle, from the reactants apart", "eV": {"r²SCAN+rVV10": 1.07, "HSE06-D3(BJ)": 1.15, "optB88-vdW": 1.13, "rev-vdW-DF2": 1.14}, "agreement": "The slab's 4 methods with dispersion agree on the sign, and span 0.08 eV, or 7% of r²SCAN+rVV10's value."}, {"quantity": "reaction energy with all the products on the surface, from the reactants apart", "eV": {"r²SCAN+rVV10": -0.33, "HSE06-D3(BJ)": -0.15, "optB88-vdW": -0.2, "rev-vdW-DF2": -0.19}, "agreement": "The slab's 4 methods with dispersion agree on the sign, and span 0.18 eV, or 55% of r²SCAN+rVV10's value."}, {"quantity": "reaction energy with the by-product in the gas, from the reactants apart", "eV": {"r²SCAN+rVV10": 1.0, "HSE06-D3(BJ)": 1.07, "optB88-vdW": 1.17, "rev-vdW-DF2": 0.98}, "agreement": "The slab's 4 methods with dispersion agree on the sign, and span 0.19 eV, or 19% of r²SCAN+rVV10's value."}, {"quantity": "the same, with the product in its settled form", "eV": {"r²SCAN+rVV10": 0.49, "HSE06-D3(BJ)": 0.52, "optB88-vdW": 0.67, "rev-vdW-DF2": 0.48}, "agreement": "The slab's 4 methods with dispersion agree on the sign, and span 0.19 eV, or 39% of r²SCAN+rVV10's value."}, {"quantity": "desorption energy of the by-product, which includes the surface's relaxation afterwards, with no barrier searched for", "eV": {"r²SCAN+rVV10": 1.33, "HSE06-D3(BJ)": 1.22, "optB88-vdW": 1.37, "rev-vdW-DF2": 1.17}, "agreement": "The slab's 4 methods with dispersion agree on the sign, and span 0.20 eV, or 15% of r²SCAN+rVV10's value."}], "notes": ["HSE06-D3(BJ)'s values are less sure, since the program warned of the surface before the step, the saddle, the path's end, the adsorbed complex, the surface after the step and the settled product (dispersion reference change)."], "states": [{"state": "the saddle", "is": "a saddle", "energy_eV": 1.07, "lengths_Å": {"H129–C112": 1.39, "Mo106–H128": 1.74, "H128–H129": 1.17, "Mo106–C112": 2.39}, "angles_deg": {"H128–H129–C112": 163, "Mo106–C112–H129": 49, "H129–H128–Mo106": 74, "C112–Mo106–H128": 74}, "imaginary_wavenumber_per_cm": 844, "bonded_neighbours_Å": {"Mo106": "H128 1.74, H129 1.81, C122 1.94, C124 2.01, C126 2.10, C111 2.31, C112 2.39, O56 2.23", "C112": "H120 1.09, H129 1.39, C111 1.46, C113 1.52, Mo106 2.39", "H128": "Mo106 1.74", "H129": "C112 1.39, Mo106 1.81"}, "bader_charges_e": {"Mo106": 1.52, "C112": -0.12, "H128": -0.12, "H129": 0.04}, "gap_eV": {"r²SCAN+rVV10": 1.3, "HSE06-D3(BJ)": 1.89}, "dipole_e_Å": 1.22, "other_bonds_since_the_reactants": "Mo106–C108 and Mo106–C109 parted"}, {"state": "the path's end", "is": "a minimum", "energy_eV": -0.33, "lengths_Å": {"H129–C112": 1.09, "Mo106–H128": 1.82, "H128–H129": 4.33, "Mo106–C112": 3.38}, "bonded_neighbours_Å": {"Mo106": "H128 1.82, C124 1.94, C122 1.95, C126 1.98, C111 2.52, C110 2.55, O56 2.12, O55 2.25", "C112": "H120 1.09, H129 1.09, C111 1.50, C113 1.54", "H128": "C124 1.27, Mo106 1.82", "H129": "C112 1.09"}, "bader_charges_e": {"Mo106": 1.62, "C112": 0.06, "H128": -0.01, "H129": 0.04}, "gap_eV": {"r²SCAN+rVV10": 1.27, "HSE06-D3(BJ)": 1.93}, "dipole_e_Å": 0.89, "other_bonds_since_the_reactants": "O55–Mo106 and C124–H128 formed, and Mo106–C108 and Mo106–C109 parted"}, {"state": "the surface after the step", "is": "a minimum", "lengths_Å": {"Mo106–H128": 1.69}, "bonded_neighbours_Å": {"Mo106": "H128 1.69, C124 1.92, C122 1.98, C126 1.98, O56 2.08, O55 2.16", "H128": "Mo106 1.69"}, "bader_charges_e": {"Mo106": 1.61, "H128": -0.03}, "gap_eV": {"r²SCAN+rVV10": 1.1, "HSE06-D3(BJ)": 1.76}, "band_edges_from_the_vacuum_eV": {"r²SCAN+rVV10": {"highest_filled": -6.38, "lowest_empty": -5.27}, "HSE06-D3(BJ)": {"highest_filled": -6.8, "lowest_empty": -5.05}}, "dipole_e_Å": 0.43, "other_bonds_since_the_reactants": "O55–Mo106 formed"}, {"state": "the settled product", "bonded_neighbours_Å": {"Mo106": "H128 1.69, C126 1.91, C122 1.98, C124 1.98, O56 2.07, O55 2.13", "H128": "Mo106 1.69"}, "bader_charges_e": {"Mo106": 1.65, "H128": -0.12}, "gap_eV": {"r²SCAN+rVV10": 1.37, "HSE06-D3(BJ)": 2.02}, "dipole_e_Å": 0.46}], "notes_on_the_results": {"doubts": ["The path's start lies 0.74 eV above the adsorbed complex. No path up to it was converged, so a higher saddle may lie there.", "By the path's end, C124–H128 formed too. The energies include that."]}}, {"sort": "scission of its H–H bond across the fragment's bond to the face", "equation": "Mo(CO)₃(cht·H)* + H₂ → MoH(CO)₃(cht·H)* + H*, with that H on an atom that held the fragment, and then MoC₁₀H₁₀O₃ leaves to the gas", "outcome": "A separate search of ours, for the same reaction on this slab, found a lower path, at the same site or an equivalent one. The top that is given is its highest saddle. That path's product is the one given on the surface. Any doubts or notes on a saddle or a path are the first search's. The by-product was then taken away and the rest relaxed by DFT, with no saddle for its leaving searched for.", "doubts": ["Some of these results are doubtful; see the notes after them."], "values": [{"quantity": "barrier, from the bound molecule to the approximate top", "eV": {"r²SCAN+rVV10": 1.19, "HSE06-D3(BJ)": 1.2, "optB88-vdW": 1.21, "rev-vdW-DF2": 1.17}, "agreement": "The slab's 4 methods with dispersion span 0.04 eV, or 3% of r²SCAN+rVV10's value."}, {"quantity": "energy of the approximate top, from the reactants apart", "eV": {"r²SCAN+rVV10": 1.14, "HSE06-D3(BJ)": 1.12, "optB88-vdW": 1.13, "rev-vdW-DF2": 1.11}, "agreement": "The slab's 4 methods with dispersion agree on the sign, and span 0.03 eV, or 3% of r²SCAN+rVV10's value."}, {"quantity": "reaction energy with all the products on the surface, from the reactants apart", "eV": {"r²SCAN+rVV10": 0.28, "HSE06-D3(BJ)": 0.15, "optB88-vdW": 0.4, "rev-vdW-DF2": 0.27}, "agreement": "The slab's 4 methods with dispersion agree on the sign, and span 0.25 eV, or 89% of r²SCAN+rVV10's value."}, {"quantity": "reaction energy with the by-product in the gas, from the reactants apart", "eV": {"r²SCAN+rVV10": 1.11, "HSE06-D3(BJ)": 1.1, "optB88-vdW": 1.35, "rev-vdW-DF2": 0.96}, "agreement": "The slab's 4 methods with dispersion agree on the sign, and span 0.39 eV, or 35% of r²SCAN+rVV10's value."}, {"quantity": "desorption energy of the by-product, which includes the surface's relaxation afterwards, with no barrier searched for", "eV": {"r²SCAN+rVV10": 0.83, "HSE06-D3(BJ)": 0.96, "optB88-vdW": 0.95, "rev-vdW-DF2": 0.68}, "agreement": "The slab's 4 methods with dispersion agree on the sign, and span 0.28 eV, or 34% of r²SCAN+rVV10's value."}], "notes": ["HSE06-D3(BJ)'s values are less sure, since the program warned of the surface before the step, the path's start, saddle 1, saddle 2, the path's end, the approximate top, the products together on the surface and the product without its by-product (dispersion reference change)."], "states": [{"state": "the approximate top", "lengths_Å": {"H129–O56": 2.22, "Mo106–H128": 2.76, "H128–H129": 0.75, "Mo106–O56": 3.61}, "bonded_neighbours_Å": {"O56": "W73 1.73", "Mo106": "8 C at 1.93 to 2.53", "H128": "H129 0.75", "H129": "H128 0.75"}, "bader_charges_e": {"O56": -0.95, "Mo106": 1.43, "H128": -0.07, "H129": 0.08}, "gap_eV": {"r²SCAN+rVV10": 2.17, "HSE06-D3(BJ)": 2.99}, "dipole_e_Å": 1.85}, {"state": "the products together on the surface", "bonded_neighbours_Å": {"O56": "H129 0.98, W73 1.85", "Mo106": "H128 1.75, 8 C at 1.97 to 2.42", "H128": "Mo106 1.75", "H129": "O56 0.98"}, "bader_charges_e": {"O56": -1.12, "Mo106": 1.42, "H128": -0.27, "H129": 0.63}, "gap_eV": {"r²SCAN+rVV10": 0.88, "HSE06-D3(BJ)": 1.51}, "dipole_e_Å": 0.67}, {"state": "the product without its by-product", "bonded_neighbours_Å": {"O56": "H129 0.98, W73 1.86", "H129": "O56 0.98"}, "bader_charges_e": {"O56": -1.12, "H129": 0.65}, "gap_eV": {"r²SCAN+rVV10": 2.83, "HSE06-D3(BJ)": 3.83}, "dipole_e_Å": 0.36}], "notes_on_the_results": {"doubts": ["Its top is a saddle that a separate search of ours found, and wasn't converged again here.", "Its by-product was taken away and the rest relaxed. A short scan of any bond that held it met nothing harder than the reaction itself, but no saddle was searched for, so the rate is an upper limit."]}}], "rates": {"about": "Rates are by transition-state theory, from each named method's energies on r²SCAN+rVV10's structures, with a value for each temperature. The spread is the range of the methods' logarithms. rev-vdW-DF2 and optB88-vdW are close kin, so their agreement shows little. Gases are ideal, with their translation, rigid rotation, symmetry number and spin. Calculated vibrations are r²SCAN+rVV10's harmonic ones, of the whole molecule and of the surface's light atoms that it engages. A small imaginary one counts as real, and any under 50 cm⁻¹ is raised to that. Estimated vibrations come from a rule of ours, which turns a gas's rigid motions into soft vibrations and is fitted to calculated ones, so their prefactors are only typical ones. On 919 calculated states, most of them outside that fit, it misses the free energy's thermal part by 12% on average (about 13-fold in a rate at 280 °C), and by far more with bulky ligands, so it's shifted to match a like calculated state where there is one. Every site is taken to cover 0.2 nm², to match the calculated one, to ignore its neighbours and to trap each molecule that strikes it while it's empty. Desorption follows from that by detailed balance. “At once” marks a constant over kT/h, about 10¹³ s⁻¹, where this theory fails and no spread is given. A reaction's rate is how fast an unreacted site is converted for good, if that were its only reaction. A product can fall back until its by-product leaves, or until a further step uses it up, which is assumed to take a second. Only the time that a site spends unreacted is counted, so a rate can exceed that step's. The rate includes the wait for a molecule, so it can't exceed the collisions, and methods that all reach that limit may still differ on the barrier. Tunnelling, other conformers and a weakly bound molecule's free gliding are left out, so the spread isn't the whole error. These are single steps on an ideal face, and not rates of growth.", "celsius": [150, 250, 350, 450], "gas_pressure_Pa": 10, "log10_collisions_with_a_site_per_second": [5.3, 5.2, 5.2, 5.1], "the_whole_molecule": {"vibrations": "calculated", "entropy_of_adsorption_J_per_mol_K_at_250_C_and_1_bar": -52, "desorption": {"log10_prefactor_per_second_at_250_C": 11.7, "log10_rate_constant_per_second": {"r²SCAN+rVV10": [12.1, 12.0, 12.0, 11.9], "rev-vdW-DF2": [12.0, 12.0, 11.9, 11.9], "optB88-vdW": [11.7, 11.8, 11.7, 11.7], "HSE06-D3(BJ)": [11.9, 11.8, 11.8, 11.8], "spread": [0.4, 0.2, 0.3, 0.2]}}, "log10_share_of_sites_taken_if_it_did_not_react": {"r²SCAN+rVV10": [-6.8, -6.8, -6.8, -6.8], "rev-vdW-DF2": [-6.8, -6.8, -6.8, -6.7], "optB88-vdW": [-6.5, -6.5, -6.6, -6.6], "HSE06-D3(BJ)": [-6.6, -6.6, -6.6, -6.6], "spread": [0.3, 0.3, 0.2, 0.2]}}, "reactions": [{"equation": "Mo(CO)₃(cht·H)* + H₂ → Mo(CO)₂(cht·H)(H₂)* + CO", "note": "An approximate top stands in for its transition state, so its rate is rough.", "vibrations": "calculated and estimated", "over_its_transition_state_from_the_bound_molecule": {"log10_prefactor_per_second_at_250_C": 14.0, "arrhenius_activation_energy_eV_at_250_C": {"r²SCAN+rVV10": 1.04, "rev-vdW-DF2": 1.04, "optB88-vdW": 1.03, "HSE06-D3(BJ)": 0.98}, "log10_rate_constant_per_second": {"r²SCAN+rVV10": [1.6, 4.0, 5.6, 6.8], "rev-vdW-DF2": [1.6, 4.0, 5.6, 6.8], "optB88-vdW": [1.8, 4.1, 5.7, 6.9], "HSE06-D3(BJ)": [2.4, 4.6, 6.1, 7.2], "spread": [0.8, 0.6, 0.5, 0.4]}}, "log10_chance_that_a_colliding_molecule_reacts_before_it_leaves": {"r²SCAN+rVV10": [-12.1, -9.6, -8.0, -6.8], "rev-vdW-DF2": [-12.0, -9.6, -8.0, -6.8], "optB88-vdW": [-12.6, -10.1, -8.4, -7.1], "HSE06-D3(BJ)": [-10.2, -8.1, -6.7, -5.7], "spread": [2.4, 2.0, 1.7, 1.4]}, "log10_rate_per_site_per_second_if_it_were_the_only_reaction": {"r²SCAN+rVV10": [-6.8, -4.4, -2.8, -1.7], "rev-vdW-DF2": [-6.7, -4.4, -2.8, -1.7], "optB88-vdW": [-7.3, -4.8, -3.2, -2.0], "HSE06-D3(BJ)": [-4.9, -2.9, -1.6, -0.6], "spread": [2.4, 1.9, 1.6, 1.4]}}, {"equation": "Mo(CO)₃(cht·H)* + H₂ → MoH(CO)₃* + cht·H₂", "vibrations": "calculated", "over_its_transition_state_from_the_bound_molecule": {"log10_prefactor_per_second_at_250_C": 9.2, "log10_rate_constant_per_second": {"r²SCAN+rVV10": [-4.0, -1.4, 0.2, 1.5], "rev-vdW-DF2": [-4.9, -2.2, -0.4, 0.9], "optB88-vdW": [-5.0, -2.3, -0.4, 0.9], "HSE06-D3(BJ)": [-5.2, -2.4, -0.6, 0.8], "spread": [1.2, 1.0, 0.8, 0.7]}}, "log10_rate_per_site_per_second_if_it_were_the_only_reaction": {"r²SCAN+rVV10": [-10.8, -8.3, -6.6, -5.3], "rev-vdW-DF2": [-11.6, -9.0, -7.1, -5.8], "optB88-vdW": [-11.5, -8.8, -7.0, -5.7], "HSE06-D3(BJ)": [-11.8, -9.0, -7.2, -5.9], "spread": [1.0, 0.7, 0.6, 0.6]}}, {"equation": "Mo(CO)₃(cht·H)* + H₂ → MoH(CO)₃(cht·H)* + H*, with that H on an atom that held the fragment, and then MoC₁₀H₁₀O₃ leaves to the gas", "note": "An approximate top stands in for its transition state, so its rate is rough.", "vibrations": "calculated", "over_its_transition_state_from_the_bound_molecule": {"log10_prefactor_per_second_at_250_C": 10.4, "log10_rate_constant_per_second": {"r²SCAN+rVV10": [-4.0, -1.2, 0.6, 2.0], "rev-vdW-DF2": [-3.7, -1.0, 0.8, 2.1], "optB88-vdW": [-4.2, -1.4, 0.5, 1.9], "HSE06-D3(BJ)": [-4.0, -1.3, 0.6, 2.0], "spread": [0.5, 0.4, 0.3, 0.2]}}, "log10_rate_per_site_per_second_if_it_were_the_only_reaction": {"r²SCAN+rVV10": [-10.8, -8.0, -6.2, -4.8], "rev-vdW-DF2": [-10.5, -7.8, -6.0, -4.6], "optB88-vdW": [-10.7, -7.9, -6.1, -4.7], "HSE06-D3(BJ)": [-10.6, -7.9, -6.0, -4.7], "spread": [0.3, 0.2, 0.2, 0.2]}}]}, "notes_on_the_results": {"doubts": ["D3's coefficients for W switch near these structures, by a step of about 0.13 eV for each such atom, so HSE06-D3(BJ)'s values are less sure."]}, "run_times": ["r²SCAN+rVV10 relaxation, with the learned potential PET-MAD choosing the steps, 20 runs (105 to 129 atoms): 65 to 890 s each on 16 vCPUs (AMD EPYC, Intel Xeon).", "r²SCAN+rVV10 single point, with a search for lower electronic states, 31 runs (105 to 129 atoms): 97 to 493 s each on 16 vCPUs (AMD EPYC, Intel Xeon).", "r²SCAN+rVV10 relaxation of a molecule in the DFT code, with the learned potential PET-MAD choosing the steps, 3 runs (2 to 17 atoms): 13 to 42 s each on 8 vCPUs (AMD EPYC, Intel Xeon).", "r²SCAN+rVV10 single point of a molecule in the DFT code, with a search for lower electronic states, 3 runs (2 to 17 atoms): 12 to 40 s each on 8 vCPUs (AMD EPYC).", "search for the step's paths with the learned potential PET-MAD and D3(BJ), 3 runs (129 atoms): 2,899 to 3,669 s each on 16 vCPUs (AMD EPYC).", "first guesses at the step's saddles with the learned potential PET-MAD and D3(BJ), 3 runs (129 atoms): 366 to 421 s each on 16 vCPUs (AMD EPYC).", "searches for saddles and their ends with a learned potential, and not DFT, 9 runs (129 atoms): 3 to 185 s each on one shared H100.", "turning groups about their bonds, with no energies, 3 runs: 2 to 3 s each on 4 vCPUs (Intel Xeon).", "checks of the proposed structures with the learned potential PET-MAD and D3(BJ), 3 runs (129 atoms): 371 to 740 s each on 8 vCPUs (Intel Xeon).", "r²SCAN+rVV10 search for saddles and their ends in the DFT code, with the learned potential PET-MAD choosing the steps, 3 runs (129 atoms): 2,147 to 5,381 s each on 32 vCPUs (AMD EPYC).", "r²SCAN+rVV10 search for saddles and their ends in the DFT code, with the learned potential PET-MAD choosing the steps, 4 runs (129 atoms): 1,311 to 1,978 s each on 16 vCPUs (AMD EPYC, Intel Xeon).", "anneals by molecular dynamics, and relaxations with a learned potential, and not DFT, 3 runs (112 to 129 atoms): 14 to 62 s each on one shared H100.", "rev-vdW-DF2 single point, with a search for lower electronic states, 8 runs (105 to 129 atoms): 44 to 128 s each on 16 vCPUs (AMD EPYC, Intel Xeon).", "optB88-vdW single point, with a search for lower electronic states, 8 runs (105 to 129 atoms): 46 to 114 s each on 16 vCPUs (AMD EPYC, Intel Xeon).", "HSE06-D3(BJ) single point, with a search for lower electronic states, 8 runs (105 to 129 atoms): 367 to 806 s each on 16 vCPUs (AMD EPYC, Intel Xeon).", "ωB97M-V single point, with a search for lower electronic states, 5 runs (105 to 129 atoms): 1,448 to 2,783 s each on 16 vCPUs (AMD EPYC, Intel Xeon).", "rev-vdW-DF2 single point of a molecule in the DFT code, with a search for lower electronic states, 3 runs (2 to 17 atoms): 10 to 20 s each on 8 vCPUs (AMD EPYC).", "optB88-vdW single point of a molecule in the DFT code, with a search for lower electronic states, 3 runs (2 to 17 atoms): 10 to 19 s each on 8 vCPUs (AMD EPYC).", "HSE06-D3(BJ) single point of a molecule in the DFT code, with a search for lower electronic states, 3 runs (2 to 17 atoms): 9 to 28 s each on 8 vCPUs (AMD EPYC).", "rev-vdW-DF2 single points on 4 structures in the DFT code, with a search for lower electronic states, 2 runs (129 atoms): 216 to 318 s each on 16 vCPUs (AMD EPYC, Intel Xeon).", "optB88-vdW single points on 4 structures in the DFT code, with a search for lower electronic states, 2 runs (129 atoms): 212 to 365 s each on 16 vCPUs (AMD EPYC, Intel Xeon).", "HSE06-D3(BJ) single points on 4 structures in the DFT code, with a search for lower electronic states, 2 runs (129 atoms): 1,747 to 2,219 s each on 16 vCPUs (AMD EPYC, Intel Xeon).", "search for the lowest product with the learned potential PET-MAD and D3(BJ) (129 atoms): 401 s on 16 vCPUs (AMD EPYC).", "r²SCAN+rVV10 search near a path's top in the DFT code, with the learned potential PET-MAD choosing the steps (129 atoms): 446 s on 16 vCPUs (Intel Xeon).", "ωB97M-V single point of a molecule in the DFT code, with a search for lower electronic states, 2 runs (2 atoms): 25 s each on 8 vCPUs (AMD EPYC).", "r²SCAN+rVV10 force constants by finite differences in the DFT code, 20 runs (24 to 129 atoms): 88 to 1,919 s each on 16 vCPUs (AMD EPYC, Intel Xeon).", "r²SCAN+rVV10 force constants by finite differences in the DFT code, 2 runs (2 to 17 atoms): 25 to 524 s each on 8 vCPUs (AMD EPYC).", "r²SCAN+rVV10 relaxation of a molecule in the DFT code, with the learned potential PET-MAD choosing the steps (24 atoms): 49 s on 16 vCPUs (AMD EPYC).", "r²SCAN+rVV10 single point of a molecule in the DFT code, with a search for lower electronic states (24 atoms): 49 s on 16 vCPUs (AMD EPYC).", "rev-vdW-DF2 single point of a molecule in the DFT code, with a search for lower electronic states (24 atoms): 23 s on 16 vCPUs (Intel Xeon).", "optB88-vdW single point of a molecule in the DFT code, with a search for lower electronic states (24 atoms): 20 s on 16 vCPUs (AMD EPYC).", "HSE06-D3(BJ) single point of a molecule in the DFT code, with a search for lower electronic states (24 atoms): 37 s on 16 vCPUs (AMD EPYC).", "ωB97M-V single point of a molecule in the DFT code, with a search for lower electronic states (24 atoms): 246 s on 16 vCPUs (Intel Xeon)."]}